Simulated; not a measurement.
{"formula": "CoP2O6", "space_group": "C2/c", "property": "surface energy and band edges", "of": {"face": "(1 1 -1)", "terminations": ["O (out of P2O2), with P at 1.46 Å, O at 1.78 Å, O (out of CoO) at 1.95 Å, O at 2.34 Å and 2 O at 2.89 Å beneath it as cut", "O, with Co (out of CoO) at 0.53 Å, O at 0.84 Å, PO2 at 1.16 Å, O at 2.02 Å, O at 2.17 Å, P2O (out of P2O2) at 2.38 Å and O at 2.62 Å beneath it as cut"]}, "method": {"name": "r²SCAN+U (U = 2.3 eV on Co) on a slab", "program": "dft"}, "notes": ["The cut isn't flat, but goes round some atoms.", "The cut breaks 11.5 Co–O (2.02 to 2.16 Å) bonds per nm², for the two new faces together.", "The slab's two sides differ, so its energy and stress are their means, and any pair of numbers is in the order of the terminations.", "In the slab, the orbitals that have a U started from the crystal's own filling. The free atoms were slightly shaken. The outer ions' other fillings weren't searched, and one may lie lower.", "The slab is bare and stoichiometric. A learned potential (PET-OMat) chose its cut and starting positions, from which r²SCAN+U relaxed it, with its middle held.", "The remaining notes are on the crystal's structure and ground state.", "In our tests on oxides, the gap in r²SCAN with a U missed measured ones by 0.5 eV on average, and was about as often too wide as too narrow.", "r²SCAN+U can choose the wrong magnetic order, or give one to a crystal that really has none."], "caution": "Some of these results are doubtful; see the notes after them.", "structure": {"cell": {"a": 11.808, "b": 8.31, "c": 9.961, "beta": 118.6}, "sites": [["Co", "4c", 0.25, 0.25, 0], ["Co", "4e", 0, 0.5527, 0.25], ["P", "8f", 0.009, 0.2372, 0.4764], ["P", "8f", 0.1964, 0.0077, 0.6957], ["O", "8f", 0.0348, 0.3795, 0.408], ["O", "8f", 0.0477, 0.2574, 0.917], ["O", "8f", 0.0793, 0.113, 0.1558], ["O", "8f", 0.1406, 0.1387, 0.5622], ["O", "8f", 0.201, 0.4197, 0.8239], ["O", "8f", 0.2329, 0.0791, 0.846]], "relaxed_in": "r²SCAN+U (U = 2.3 eV on Co)", "starting_structure": "a measured one from the Crystallography Open Database", "slab": {"atoms": 72, "thickness_A": 12.3, "surface_cell": {"a": 7.22, "b": 9.75, "gamma": 98.6}}}, "values": {"mean_surface_energy_J_per_m2": null, "ionisation_energy_eV": null, "electron_affinity_eV": null}, "ground_state": {"method": "r²SCAN+U", "program": "dft", "energy_above_hull_meV_per_atom": 0, "magnetic_order": "ferrimagnetic", "kind_of_order_is_decided_in_this_method": false}, "notes_on_the_results": {"notes": ["Those differ slightly, which adds to the error of any difference between the runs, and can by itself fail a check.", "The slab, or the cell that it's set against, may not have kept the crystal's state of spins and orbitals. So its figures are unreliable, and none is given as a value.", "The remaining notes are on the crystal's structure and ground state.", "The magnetic order is undecided, since the lowest states are too close to rank with confidence."], "on_the_method": {"known_error": "None applies, since it gives no value."}}, "run_times": {"this_property": ["The learned potential PET-OMat, first guess at the structure, which DFT may not use (36 atoms): 12 s on 4 vCPUs (AMD EPYC).", "The learned potential PET-OMat, screening and relaxations of candidate slabs, 5 runs: from 1.8 min (at most 96 atoms, 1 face) to 13 min (at most 200 atoms, 10 faces) on 16 vCPUs, summing to 30 min.", "r²SCAN+U single point, 15 runs (spin-polarised): from 20 s (36 atoms, 3×3×3 k-mesh) to 6.8 min (108 atoms, 9 k-points, cell with vacuum) on 16 vCPUs, summing to 31 min.", "r²SCAN+U single point (108 atoms, 48 k-points, spin-polarised, cell with vacuum): 28 min on 32 vCPUs (AMD EPYC).", "r²SCAN+U relaxation in a fixed cell, with its SCF unconverged (72 atoms, 6 k-points, spin-polarised, cell with vacuum): 17 min on 16 vCPUs (AMD EPYC).", "r²SCAN+U relaxation in a fixed cell (72 atoms, 6 k-points, spin-polarised, cell with vacuum, 9 steps): 46 min on 32 vCPUs (AMD EPYC).", "r²SCAN+U relaxation in a fixed cell, 7 runs (spin-polarised): from 60 s (36 atoms, 3×3×3 k-mesh, 7 steps) to 6.7 min (108 atoms, 4 k-points, cell with vacuum, 8 steps) on 16 vCPUs (AMD EPYC), summing to 24 min.", "r²SCAN+U single point with band energies, 4 runs (spin-polarised): from 16 s (36 atoms, 16 k-points, bands at 1 k-point) to 8.9 min (108 atoms, 9 k-points, bands at 20 k-points, cell with vacuum) on 16 vCPUs, summing to 14 min.", "HSE06 single point with band energies (36 atoms, 16 k-points, bands at 2 k-points, spin-polarised): 2.0 min on 16 vCPUs (AMD EPYC).", "HSE06 single point (72 atoms, 4 k-points, spin-polarised, cell with vacuum): 2.9 h on 16 vCPUs (AMD EPYC).", "HSE06 single point, unfinished (72 atoms, 4 k-points, spin-polarised, cell with vacuum): 20 h on 16 vCPUs (AMD EPYC).", "Together these used 437 vCPU-hours.", "These runs were for 4 cuts of its faces together."]}}